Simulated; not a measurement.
{"formula": "CoSi2", "space_group": "Fm-3m", "property": "relaxed structure and ground state", "method": {"name": "r²SCANh", "program": "dft", "in_general": "The crystal is relaxed with density functional theory in a plane-wave PAW code, using r²SCANh, a hybrid of r²SCAN with a tenth of exact exchange, with spin. DFT starts from a learned potential's guess (PET-MAD or PET-OMat) where that lies near the starting structure, and from the starting structure too where the guess goes far. A few collinear magnetic orders are tried wherever a moment survives, and the relaxation keeps the starting symmetry unless such an order lowers it. All this is at 0 K, for perfectly ordered crystals, without zero-point energy, spin–orbit coupling, a Hubbard U or long-range dispersion forces. Here r²SCAN relaxes each crystal first and searches its magnetic orders. r²SCANh then relaxes it again on a coarser k-mesh, and its energy is corrected to the usual mesh by the change that r²SCAN shows between the two. That leaves an error of about 2 meV per atom in an insulator, and up to 20 in a metal. Where both functionals give a crystal no moments and a gap of over 0.15 eV, and r²SCAN shows that the coarser mesh displaces its structure, that is corrected in the same way.", "caveats": ["The hcp Co that was compared keeps the crystal's symmetry. In our tests in HSE06, a state of its d orbitals with lower symmetry lay up to 0.11 eV per atom below that, though still above fcc Co."]}, "notes": ["r²SCANh began from r²SCAN's result, and ran on a coarser k-mesh. Its energy is corrected to the usual mesh by the change that r²SCAN shows between the two, which in a metal leaves it uncertain by 5 to 20 meV per atom.", "The hcp Co that was compared keeps the crystal's symmetry. In our tests in HSE06, a state of its d orbitals with lower symmetry lay up to 0.11 eV per atom below that, though still above fcc Co."], "values": {"volume_Å3_per_atom": 12.37, "density_g_per_cm3": 5.15, "formation_energy_eV_per_atom": -0.33, "band_gap_eV": 0.0, "magnetic_order": "none"}, "structure": {"cell": {"a": 5.294}, "sites": [["Co", "4a", 0, 0, 0], ["Si", "8c", 0.25, 0.25, 0.25]], "relaxed_in": "r²SCANh", "starting_structure": "a measured one from the Crystallography Open Database", "before_relaxation": {"space_group": "Fm-3m", "cell": {"a": 5.365}, "sites": [["Co", "4a", 0, 0, 0], ["Si", "8c", 0.25, 0.25, 0.25]]}}, "measured": ["Measured at an unlisted temperature: a = 5.365 Å (Comptes Rendus Hebdomadaires des Seances de l'Academie des Sciences 231, 626, 1950; COD 1008148). The relaxed volume is 3.9% smaller."], "notes_on_the_results": {"notes": ["Relaxed CoSi₂: space group Fm-3m, 3 atoms in the primitive cell, 12.37 Å³ per atom, 5.15 g/cm³", "Neighbours: Co has 8 Si at 2.29 Å [cube]. Si has 4 Co at 2.29 Å and 6 Si at 2.65 Å. The shortest Co–Co distance is 3.74 Å.", "Formation energy: −0.330 eV per atom, from ferromagnetic fcc Co (space group Fm-3m; r²SCANh puts this form 136 meV per atom lower than hcp Co) and Si (space group Fd-3m).", "Magnetism: no moments. No lower state with moments came from a search in r²SCAN, or from a start with high spins in r²SCANh.", "r²SCAN had relaxed the crystal to 12.51 Å³ per atom.", "Band gap (r²SCANh): none, so it is a metal."]}, "run_times": {"this_calculation": ["r²SCAN single point, 6 runs (3 atoms): from 1 s (8×8×8 k-mesh) to 8 s (6×6×6 k-mesh, spin-polarised) on 4 vCPUs, summing to 22 s.", "r²SCAN relaxation, 2 runs (3 atoms): 9 s (18×18×18 k-mesh, 3 steps) and 13 s (1,024 k-points, 4 steps) on 4 vCPUs.", "r²SCANh single point, 3 runs (3 atoms, 8×8×8 k-mesh): from 13 s to 41 s (both of those: spin-polarised) on 16 vCPUs (AMD EPYC), summing to 80 s.", "r²SCANh relaxation (3 atoms, 8×8×8 k-mesh, 4 steps): 22 s on 16 vCPUs (AMD EPYC).", "Together these used 30 vCPU-minutes."]}}